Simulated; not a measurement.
{"formula": "ThTa2O7", "space_group": "C2/m", "property": "shifts of the vibrations at Γ with pressure", "method": {"name": "harmonic modes at Γ, from force constants by perturbation theory in r²SCAN, in cells with 2% less and more volume, with the shape and atoms relaxed", "program": "The DFT code, with our own scripts for the modes and their slopes", "known_error": "In our tests on 14 insulators without moments, half of 62 measured slopes, all under 10 cm⁻¹ per GPa, were met within 0.4, and nine in ten within 1.1."}, "notes": ["A Grüneisen parameter is −d ln ν/d ln V, and a slope is that times the frequency over the bulk modulus, both at zero pressure and 0 K.", "In our tests, two codes' Grüneisen parameters differed by up to 0.15 for lines above 170 cm⁻¹, and mostly by up to 0.4 for those from 90 to 150, and none under 90 was compared. For a line near 90 cm⁻¹ that pressure softens fast, they were −5.9 and −4.4.", "Polar modes are taken at their transverse frequencies.", "The cell's angles change too, so the axes' changes needn't add up to the volume's.", "The vibrations are calculated without spin–orbit coupling, which can shift them with such heavy atoms.", "The remaining notes are on the crystal's structure and ground state.", "In a wide-gap oxide of Ti, V, Nb, Ta, Mo or W, the gap in r²SCAN is typically 0 to 15% below the measured edge of absorption, by our tests."], "values": {"highest_mode_slope_cm-1_per_GPa": 5.3, "highest_mode_gruneisen_parameter": 1.18, "least_gruneisen_parameter_of_modes_from_50_cm-1": -0.97, "modes": [{"frequency_cm-1": 54, "symmetry": "Bg", "allowed_in": "Raman", "gruneisen_parameter": 2.3, "slope_cm-1_per_GPa": 0.7, "kinetic_energy_and_motion": "Ta 88%"}, {"frequency_cm-1": 67, "symmetry": "Au", "allowed_in": "infrared", "gruneisen_parameter": 2.8, "slope_cm-1_per_GPa": 1.0, "kinetic_energy_and_motion": "Ta 95%"}, {"frequency_cm-1": 77, "symmetry": "Bg", "allowed_in": "Raman", "gruneisen_parameter": 2.7, "slope_cm-1_per_GPa": 1.1, "kinetic_energy_and_motion": "Ta 66%, Th 31%"}, {"frequency_cm-1": 87, "symmetry": "Ag", "allowed_in": "Raman", "gruneisen_parameter": 3.3, "slope_cm-1_per_GPa": 1.6, "kinetic_energy_and_motion": "Th 88%"}, {"frequency_cm-1": 89, "symmetry": "Au", "allowed_in": "infrared", "gruneisen_parameter": 3.5, "slope_cm-1_per_GPa": 1.7, "kinetic_energy_and_motion": "Th 58%, Ta 37%"}, {"frequency_cm-1": 94, "symmetry": "Bg", "allowed_in": "Raman", "gruneisen_parameter": 3.0, "slope_cm-1_per_GPa": 1.6, "kinetic_energy_and_motion": "Th 54%, Ta 38%"}, {"frequency_cm-1": 104, "symmetry": "Ag", "allowed_in": "Raman", "gruneisen_parameter": 1.0, "slope_cm-1_per_GPa": 0.6, "kinetic_energy_and_motion": "Ta 61%, Th 28%"}, {"frequency_cm-1": 105, "symmetry": "Bu", "allowed_in": "infrared", "gruneisen_parameter": 2.6, "slope_cm-1_per_GPa": 1.5, "kinetic_energy_and_motion": "Ta 72%, Th 21%"}, {"frequency_cm-1": 128, "symmetry": "Bu", "allowed_in": "infrared", "gruneisen_parameter": 2.8, "slope_cm-1_per_GPa": 2.0, "kinetic_energy_and_motion": "Th 65%, Ta 24%"}, {"frequency_cm-1": 129, "symmetry": "Ag", "allowed_in": "Raman", "gruneisen_parameter": 1.9, "slope_cm-1_per_GPa": 1.3, "kinetic_energy_and_motion": "Ta 60%, Th 24%, O 16%"}, {"frequency_cm-1": 140, "symmetry": "Bg", "allowed_in": "Raman", "gruneisen_parameter": 1.2, "slope_cm-1_per_GPa": 1.0, "kinetic_energy_and_motion": "O 92%"}, {"frequency_cm-1": 148, "symmetry": "Bu", "allowed_in": "infrared", "gruneisen_parameter": 3.5, "slope_cm-1_per_GPa": 2.9, "kinetic_energy_and_motion": "Th 41%, Ta 37%, O 22%"}, {"frequency_cm-1": 169, "symmetry": "Bu", "allowed_in": "infrared", "gruneisen_parameter": 1.6, "slope_cm-1_per_GPa": 1.5, "kinetic_energy_and_motion": "Ta 62%, O 37%"}, {"frequency_cm-1": 179, "symmetry": "Ag", "allowed_in": "Raman", "gruneisen_parameter": 1.68, "slope_cm-1_per_GPa": 1.6, "kinetic_energy_and_motion": "Ta 41%, Th 41%, O 18%"}, {"frequency_cm-1": 195, "symmetry": "Ag", "allowed_in": "Raman", "gruneisen_parameter": 1.05, "slope_cm-1_per_GPa": 1.1, "kinetic_energy_and_motion": "Ta 74%, O 23%"}, {"frequency_cm-1": 209, "symmetry": "Au", "allowed_in": "infrared", "gruneisen_parameter": 1.98, "slope_cm-1_per_GPa": 2.3, "kinetic_energy_and_motion": "O 85%"}, {"frequency_cm-1": 211, "symmetry": "Bg", "allowed_in": "Raman", "gruneisen_parameter": -0.26, "slope_cm-1_per_GPa": -0.3, "kinetic_energy_and_motion": "O 97%"}, {"frequency_cm-1": 212, "symmetry": "Ag", "allowed_in": "Raman", "gruneisen_parameter": 1.3, "slope_cm-1_per_GPa": 1.5, "kinetic_energy_and_motion": "Ta 62%, O 34%"}, {"frequency_cm-1": 216, "symmetry": "Au", "allowed_in": "infrared", "gruneisen_parameter": 0.35, "slope_cm-1_per_GPa": 0.4, "kinetic_energy_and_motion": "O 96%"}, {"frequency_cm-1": 231, "symmetry": "Bu", "allowed_in": "infrared", "gruneisen_parameter": -0.97, "slope_cm-1_per_GPa": -1.2, "kinetic_energy_and_motion": "O 91%"}, {"frequency_cm-1": 258, "symmetry": "Ag", "allowed_in": "Raman", "gruneisen_parameter": 1.07, "slope_cm-1_per_GPa": 1.5, "kinetic_energy_and_motion": "O 89%"}, {"frequency_cm-1": 265, "symmetry": "Au", "allowed_in": "infrared", "gruneisen_parameter": -0.32, "slope_cm-1_per_GPa": -0.5, "kinetic_energy_and_motion": "O 99%"}, {"frequency_cm-1": 272, "symmetry": "Ag", "allowed_in": "Raman", "gruneisen_parameter": 1.05, "slope_cm-1_per_GPa": 1.6, "kinetic_energy_and_motion": "O 76%, Ta 23%"}, {"frequency_cm-1": 279, "symmetry": "Bu", "allowed_in": "infrared", "gruneisen_parameter": 1.2, "slope_cm-1_per_GPa": 1.8, "kinetic_energy_and_motion": "O 83%, Ta 16%"}, {"frequency_cm-1": 280, "symmetry": "Bg", "allowed_in": "Raman", "gruneisen_parameter": -0.66, "slope_cm-1_per_GPa": -1.0, "kinetic_energy_and_motion": "O 99%"}, {"frequency_cm-1": 293, "symmetry": "Bu", "allowed_in": "infrared", "gruneisen_parameter": 1.7, "slope_cm-1_per_GPa": 2.7, "kinetic_energy_and_motion": "O 79%, Ta 20%"}, {"frequency_cm-1": 314, "symmetry": "Ag", "allowed_in": "Raman", "gruneisen_parameter": 1.76, "slope_cm-1_per_GPa": 3.0, "kinetic_energy_and_motion": "O 93%"}, {"frequency_cm-1": 318, "symmetry": "Ag", "allowed_in": "Raman", "gruneisen_parameter": 0.24, "slope_cm-1_per_GPa": 0.4, "kinetic_energy_and_motion": "O 75%, Ta 20%"}, {"frequency_cm-1": 325, "symmetry": "Au", "allowed_in": "infrared", "gruneisen_parameter": 1.38, "slope_cm-1_per_GPa": 2.5, "kinetic_energy_and_motion": "O 98%"}, {"frequency_cm-1": 330, "symmetry": "Bu", "allowed_in": "infrared", "gruneisen_parameter": 0.34, "slope_cm-1_per_GPa": 0.6, "kinetic_energy_and_motion": "O 91%"}, {"frequency_cm-1": 342, "symmetry": "Bg", "allowed_in": "Raman", "gruneisen_parameter": 2.2, "slope_cm-1_per_GPa": 4.1, "kinetic_energy_and_motion": "O 98%"}, {"frequency_cm-1": 346, "symmetry": "Bu", "allowed_in": "infrared", "gruneisen_parameter": 0.8, "slope_cm-1_per_GPa": 1.5, "kinetic_energy_and_motion": "O 83%, Ta 16%"}, {"frequency_cm-1": 361, "symmetry": "Ag", "allowed_in": "Raman", "gruneisen_parameter": 1.12, "slope_cm-1_per_GPa": 2.2, "kinetic_energy_and_motion": "O 84%, Ta 16%"}, {"frequency_cm-1": 374, "symmetry": "Au", "allowed_in": "infrared", "gruneisen_parameter": 1.14, "slope_cm-1_per_GPa": 2.3, "kinetic_energy_and_motion": "O 99%"}, {"frequency_cm-1": 395, "symmetry": "Bu", "allowed_in": "infrared", "gruneisen_parameter": 1.32, "slope_cm-1_per_GPa": 2.9, "kinetic_energy_and_motion": "O 92%"}, {"frequency_cm-1": 399, "symmetry": "Ag", "allowed_in": "Raman", "gruneisen_parameter": 1.23, "slope_cm-1_per_GPa": 2.7, "kinetic_energy_and_motion": "O 98%"}, {"frequency_cm-1": 410, "symmetry": "Bu", "allowed_in": "infrared", "gruneisen_parameter": 2.0, "slope_cm-1_per_GPa": 4.5, "kinetic_energy_and_motion": "O 95%; stretches Ta–O"}, {"frequency_cm-1": 423, "symmetry": "Bu", "allowed_in": "infrared", "gruneisen_parameter": 1.56, "slope_cm-1_per_GPa": 3.6, "kinetic_energy_and_motion": "O 95%; stretches Ta–O"}, {"frequency_cm-1": 443, "symmetry": "Ag", "allowed_in": "Raman", "gruneisen_parameter": 1.14, "slope_cm-1_per_GPa": 2.8, "kinetic_energy_and_motion": "O 91%"}, {"frequency_cm-1": 448, "symmetry": "Bg", "allowed_in": "Raman", "gruneisen_parameter": 2.22, "slope_cm-1_per_GPa": 5.5, "kinetic_energy_and_motion": "O 99%"}, {"frequency_cm-1": 458, "symmetry": "Bu", "allowed_in": "infrared", "gruneisen_parameter": 1.82, "slope_cm-1_per_GPa": 4.6, "kinetic_energy_and_motion": "O 97%; stretches Ta–O"}, {"frequency_cm-1": 483, "symmetry": "Ag", "allowed_in": "Raman", "gruneisen_parameter": 1.18, "slope_cm-1_per_GPa": 3.1, "kinetic_energy_and_motion": "O 99%; stretches Ta–O"}, {"frequency_cm-1": 553, "symmetry": "Bu", "allowed_in": "infrared", "gruneisen_parameter": 0.85, "slope_cm-1_per_GPa": 2.6, "kinetic_energy_and_motion": "O 96%; stretches Ta–O"}, {"frequency_cm-1": 572, "symmetry": "Ag", "allowed_in": "Raman", "gruneisen_parameter": 1.24, "slope_cm-1_per_GPa": 3.9, "kinetic_energy_and_motion": "O 99%; stretches Ta–O"}, {"frequency_cm-1": 586, "symmetry": "Bu", "allowed_in": "infrared", "gruneisen_parameter": 1.61, "slope_cm-1_per_GPa": 5.2, "kinetic_energy_and_motion": "O 98%; stretches Ta–O"}, {"frequency_cm-1": 589, "symmetry": "Au", "allowed_in": "infrared", "gruneisen_parameter": 2.04, "slope_cm-1_per_GPa": 6.6, "kinetic_energy_and_motion": "O 100%; stretches Ta–O"}, {"frequency_cm-1": 591, "symmetry": "Bg", "allowed_in": "Raman", "gruneisen_parameter": 1.94, "slope_cm-1_per_GPa": 6.3, "kinetic_energy_and_motion": "O 100%; stretches Ta–O"}, {"frequency_cm-1": 596, "symmetry": "Bg", "allowed_in": "Raman", "gruneisen_parameter": 1.35, "slope_cm-1_per_GPa": 4.4, "kinetic_energy_and_motion": "O 100%; stretches Ta–O"}, {"frequency_cm-1": 598, "symmetry": "Au", "allowed_in": "infrared", "gruneisen_parameter": 1.31, "slope_cm-1_per_GPa": 4.3, "kinetic_energy_and_motion": "O 100%; stretches Ta–O"}, {"frequency_cm-1": 611, "symmetry": "Ag", "allowed_in": "Raman", "gruneisen_parameter": 1.1, "slope_cm-1_per_GPa": 3.7, "kinetic_energy_and_motion": "O 97%; stretches Ta–O"}, {"frequency_cm-1": 659, "symmetry": "Ag", "allowed_in": "Raman", "gruneisen_parameter": 0.99, "slope_cm-1_per_GPa": 3.6, "kinetic_energy_and_motion": "O 100%; stretches Ta–O"}, {"frequency_cm-1": 676, "symmetry": "Ag", "allowed_in": "Raman", "gruneisen_parameter": 0.62, "slope_cm-1_per_GPa": 2.3, "kinetic_energy_and_motion": "O 98%; stretches Ta–O"}, {"frequency_cm-1": 699, "symmetry": "Bu", "allowed_in": "infrared", "gruneisen_parameter": 0.96, "slope_cm-1_per_GPa": 3.7, "kinetic_energy_and_motion": "O 95%; stretches Ta–O"}, {"frequency_cm-1": 744, "symmetry": "Ag", "allowed_in": "Raman", "gruneisen_parameter": 1.2, "slope_cm-1_per_GPa": 4.9, "kinetic_energy_and_motion": "O 98%; stretches Ta–O"}, {"frequency_cm-1": 759, "symmetry": "Bu", "allowed_in": "infrared", "gruneisen_parameter": 0.78, "slope_cm-1_per_GPa": 3.2, "kinetic_energy_and_motion": "O 98%; stretches Ta–O"}, {"frequency_cm-1": 802, "symmetry": "Bu", "allowed_in": "infrared", "gruneisen_parameter": 1.06, "slope_cm-1_per_GPa": 4.6, "kinetic_energy_and_motion": "O 99%; stretches Ta–O"}, {"frequency_cm-1": 822, "symmetry": "Ag", "allowed_in": "Raman", "gruneisen_parameter": 1.18, "slope_cm-1_per_GPa": 5.3, "kinetic_energy_and_motion": "O 98%; stretches Ta–O"}], "bulk_modulus_GPa": 182, "percent_change_of_axes_for_1_percent_of_volume": {"a": 0.52, "b": 0.21, "c": 0.25}}, "structure": {"cell": {"a": 15.49, "b": 3.887, "c": 8.354, "beta": 96.01}, "sites": [["Th", "4i", 0.1877, 0, 0.1671], ["Ta", "4i", 0.3918, 0, 0.5198], ["Ta", "4i", 0.4289, 0, 0.1334], ["O", "4i", 0.0855, 0, 0.8891], ["O", "4i", 0.1069, 0, 0.4347], ["O", "4i", 0.3032, 0, 0.6651], ["O", "4i", 0.3051, 0, 0.0027], ["O", "4i", 0.3326, 0, 0.3073], ["O", "4i", 0.4435, 0, 0.8916], ["O", "4i", 0.4875, 0, 0.3587]], "relaxed_in": "r²SCAN", "starting_structure": "a calculated one from the Materials Project"}, "ground_state": {"method": "r²SCAN", "program": "dft", "energy_above_hull_meV_per_atom": 0, "magnetic_order": "none"}, "notes_on_the_results": {"notes": ["A separate calculation of its harmonic spectrum, by frozen waves, found no imaginary mode at its own wavevectors."]}, "run_times": {"this_property": ["r²SCAN relaxation in a fixed cell, 9 runs (20 atoms, 160 k-points): from 20 s (4 steps) to 37 s (7 steps) on 16 vCPUs (AMD EPYC), summing to 4.2 min.", "r²SCAN DFPT Γ-point phonons with their ground state, 3 runs (20 atoms, 48 k-points): 47 s to 2.1 min each on 16 vCPUs (Intel Xeon), summing to 3.8 min.", "Together these used 2.1 vCPU-hours."]}}